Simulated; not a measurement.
{"formula": "BaSnO3", "space_group": "Pm-3m", "property": "Seebeck coefficient against doping and temperature", "of": {"carriers": "holes"}, "method": {"name": "Boltzmann equation at a constant relaxation time, on r²SCAN's bands with spin–orbit coupling", "program": "The DFT code and BoltzTraP2 26.3.1", "known_error": "In our only tests with gaps over 1 eV in r²SCAN, on three oxides and TiCoSb, whose gaps reach 2.2 eV, it fell short of all 14 measured coefficients, typically by a third."}, "notes": ["BoltzTraP2 interpolated the bands from 116 k-points that symmetry leaves distinct, and misses further points near the edges by about 1 meV.", "Each mass is that of one parabolic band with as many holes and the same conductivity or Seebeck coefficient.", "While one sign of carrier conducts, the coefficient depends on how the relaxation time changes with energy, and not on its length. The second set of values has scattering in proportion to the density of states, which in doped crystals missed measurements by more, nearly always falling short, and sometimes had the wrong sign.", "Doping only moves the Fermi level in the static crystal's bands, which is crude at 10²¹ per cm³. Phonon drag and polarons are left out, and whether the crystal can be so doped or so heated isn't calculated.", "The remaining notes are on the crystal's structure and ground state.", "The gap of an oxide of Zn, Cd, In or tetravalent Sn in r²SCAN is often half the real one."], "caution": "Some of these results are doubtful; see the notes after them.", "values": {"net_doping_per_cm3": [1e+18, 1e+19, 1e+20, 1e+21], "seebeck_coefficient_microvolt_per_K": {"300 K": [734, 536, 339, 152], "600 K": [809, 611, 413, 218], "900 K": [853, 656, 457, 261]}, "seebeck_coefficient_with_scattering_by_density_of_states_microvolt_per_K": {"300 K": [671, 473, 282, 125], "600 K": [772, 573, 376, 187], "900 K": [679, 618, 421, 226]}, "conductivity_over_relaxation_time_1e18_per_ohm_m_s": {"300 K": [0.014, 0.14, 1.4, 14], "600 K": [0.013, 0.13, 1.3, 13], "900 K": [0.012, 0.12, 1.2, 12]}, "undoped_seebeck_coefficient_microvolt_per_K": {"900 K": -684}, "undoped_seebeck_coefficient_with_scattering_by_density_of_states_microvolt_per_K": {"900 K": -810}, "undoped_conductivity_over_relaxation_time_1e18_per_ohm_m_s": {"900 K": 0.0009}, "undoped_carriers_of_each_sign_per_cm3": {"900 K": 6400000000000000.0}, "fermi_level_below_the_valence_band_top_eV": {"300 K": [-0.15, -0.09, -0.03, 0.05], "600 K": [-0.36, -0.24, -0.12, 0.01], "900 K": [-0.59, -0.41, -0.23, -0.04]}, "conductivity_mass_in_electron_masses": {"300 K": [2.0, 2.0, 2.0, 2.0], "600 K": [2.2, 2.2, 2.2, 2.2], "900 K": [2.3, 2.3, 2.4, 2.4]}, "seebeck_mass_in_electron_masses": {"300 K": [6.5, 6.5, 6.5, 6.2], "600 K": [5.8, 5.8, 5.8, 5.6], "900 K": [5.4, 5.4, 5.4, 5.4]}, "highest_power_factor_over_relaxation_time_1e10_W_per_m_K2_s": {"300 K": 32, "600 K": 60, "900 K": 80}, "doping_at_that_power_factor_per_cm3": {"300 K": 9e+20, "600 K": 1e+21, "900 K": 1e+21}, "seebeck_coefficient_at_that_power_factor_microvolt_per_K": {"300 K": 158, "600 K": 218, "900 K": 261}, "gap_of_these_bands_eV": 1.57}, "structure": {"cell": {"a": 4.131}, "sites": [["Ba", "1a", 0, 0, 0], ["Sn", "1b", 0.5, 0.5, 0.5], ["O", "3c", 0, 0.5, 0.5]], "relaxed_in": "r²SCAN", "starting_structure": "a calculated one from the Open Quantum Materials Database"}, "ground_state": {"method": "r²SCAN", "program": "dft", "energy_above_hull_meV_per_atom": 0, "magnetic_order": "none"}, "notes_on_the_results": {"notes": ["The bands have a gap of 1.57 eV, against a gap of 1.56 eV without spin–orbit coupling.", "Within 0.3 eV of their top, the valence bands have maxima at R (one valley, shared by 2 bands) and at R (one valley, 0.02 eV lower). Valleys with a barrier of under 15 meV between them count as one.", "At 900 K and light doping, the undoped crystal's own electrons and holes shrink the second set's values, which then hang on the gap.", "The undoped values hang on the gap, and the coefficient above all on the assumption that electrons and holes have the same relaxation time. At 900 K they hold only for a perfect crystal, since a real one's defects can outnumber so few carriers. At 900 K the coefficient can be tens of μV/K off, since the sums count no state over 18 kT from the Fermi level. At 300 and 600 K the gap is too wide for the sums to give them.", "The highest power factor is sought among the dopings of 10¹⁷ to 10²¹ per cm³ that give the coefficient the carriers' own sign, and leave the Fermi level within 0.5 eV of the gap. At 600 and 900 K it is still rising at one of those limits.", "The remaining notes are on the crystal's structure and ground state.", "The crystal's relaxation began in space group I4/mcm with 10 atoms in the primitive cell, and ended within 0.03 Å of the higher symmetry of space group Pm-3m."]}, "run_times": {"this_property": ["r²SCAN+SOC single point with band energies, 2 runs (5 atoms, 128 k-points): 7 s (bands at 8 k-points) and 11 s (bands at 35 k-points) on 4 vCPUs (AMD EPYC).", "r²SCAN+SOC single point with band energies (5 atoms, 128 k-points, bands at 113 k-points): 10 s on 16 vCPUs (AMD EPYC).", "BoltzTraP2, band interpolation and Boltzmann transport (5 atoms, 7 bands, 116 irreducible k-points): 7 s on 4 vCPUs (AMD EPYC).", "BoltzTraP2, band interpolation and search for valleys (5 atoms, 7 bands, 116 irreducible k-points): 4 s on 4 vCPUs (AMD EPYC).", "Together these used 4.6 vCPU-minutes."]}}